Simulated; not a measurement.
{"formula": "Ba3CoSb2O9", "space_group": "P-3m1", "property": "infrared spectrum", "method": {"name": "r²SCAN+U (U = 2.3 eV on Co), from the harmonic vibrations at Γ and the Born charges, with those charges from Berry phases, and with the electronic permittivity in PBEsol+U (U = 3.32 eV on Co)", "program": "dft", "known_error": "In our tests of r²SCAN on 200 measured infrared and Raman lines of 41 crystals, half of the frequencies were within 1.6% and nine in ten within 7%, soft ones worst, but no intensity was compared with a measurement; none of those tests was on a magnet."}, "notes": ["By symmetry, the optical modes are 4A1g + 5Eg, seen in Raman spectra alone; 7A2u + 9Eu, seen in infrared spectra alone; and 2A1u + A2g, seen in neither.", "Only a few kinds of bond are examined in naming a mode's motion, so it may also stretch others.", "The magnetic order has less symmetry than the atoms, and the modes are averaged over its domains, so any splitting that it causes is left out.", "The lines are at their harmonic, transverse frequencies. Stability away from Γ wasn't calculated. Intensities are areas, averaged over directions and for a mole of the formula as it's written. A relative one has the largest as 100, and is null where symmetry forbids the line. Brackets give the direction of the field that is absorbed. Only the main shares of the kinetic energy are given.", "The values leave out spin–orbit coupling.", "The remaining notes are on the crystal's structure and ground state.", "In our tests on oxides, the gap in r²SCAN with a U missed measured ones by 0.5 eV on average, and was about as often too wide as too narrow.", "r²SCAN+U can choose the wrong magnetic order, or give one to a crystal that really has none."], "caution": "Some of these results are doubtful; see the notes after them.", "structure": {"cell": {"a": 5.777, "c": 7.121}, "sites": [["Ba", "1a", 0, 0, 0], ["Ba", "2d", "1/3", "2/3", 0.3447], ["Co", "1b", 0, 0, 0.5], ["Sb", "2d", "1/3", "2/3", 0.8283], ["O", "3e", 0.5, 0, 0], ["O", "6i", 0.1708, 0.8292, 0.6779]], "relaxed_in": "r²SCAN+U (U = 2.3 eV on Co)", "starting_structure": "a calculated one from the Alexandria database"}, "values": {"infrared_active_lines": 16, "strongest_line_cm-1": 619, "its_intensity_km_per_mol": 2607, "total_intensity_km_per_mol": 11700, "highest_polar_longitudinal_frequency_cm-1": 711, "lines": [{"frequency_cm-1": 104, "symmetry": "A2u (∥ c)", "relative_intensity": 0, "raman_active": false, "kinetic_energy": "Ba 88%"}, {"frequency_cm-1": 105, "symmetry": "Eg", "relative_intensity": null, "raman_active": true, "kinetic_energy": "Ba 91%"}, {"frequency_cm-1": 110, "symmetry": "Eu (⊥ c)", "relative_intensity": 5, "raman_active": false, "kinetic_energy": "Ba 84%"}, {"frequency_cm-1": 113, "symmetry": "A1g", "relative_intensity": null, "raman_active": true, "kinetic_energy": "Ba 93%"}, {"frequency_cm-1": 142, "symmetry": "Eu (⊥ c)", "relative_intensity": 10, "raman_active": false, "kinetic_energy": "Ba 39%, O 32%, Sb 16%"}, {"frequency_cm-1": 142, "symmetry": "A2u (∥ c)", "relative_intensity": 11, "raman_active": false, "kinetic_energy": "Ba 53%, Sb 22%, O 15%"}, {"frequency_cm-1": 144, "symmetry": "A1u", "relative_intensity": null, "raman_active": false, "kinetic_energy": "O 100%"}, {"frequency_cm-1": 149, "symmetry": "Eu (⊥ c)", "relative_intensity": 7, "raman_active": false, "kinetic_energy": "O 70%, Ba 25%"}, {"frequency_cm-1": 164, "symmetry": "Eg", "relative_intensity": null, "raman_active": true, "kinetic_energy": "O 60%, Sb 32%"}, {"frequency_cm-1": 171, "symmetry": "A2g", "relative_intensity": null, "raman_active": false, "kinetic_energy": "O 100%"}, {"frequency_cm-1": 203, "symmetry": "A2u (∥ c)", "relative_intensity": 30, "raman_active": false, "kinetic_energy": "Co 71%, O 19%"}, {"frequency_cm-1": 206, "symmetry": "Eu (⊥ c)", "relative_intensity": 25, "raman_active": false, "kinetic_energy": "Co 77%"}, {"frequency_cm-1": 233, "symmetry": "Eu (⊥ c)", "relative_intensity": 52, "raman_active": false, "kinetic_energy": "O 91%"}, {"frequency_cm-1": 242, "symmetry": "A1g", "relative_intensity": null, "raman_active": true, "kinetic_energy": "Sb 79%, O 16%"}, {"frequency_cm-1": 260, "symmetry": "A1u", "relative_intensity": null, "raman_active": false, "kinetic_energy": "O 100%"}, {"frequency_cm-1": 266, "symmetry": "Eu (⊥ c)", "relative_intensity": 92, "raman_active": false, "kinetic_energy": "O 77%, Sb 21%"}, {"frequency_cm-1": 283, "symmetry": "Eg", "relative_intensity": null, "raman_active": true, "kinetic_energy": "O 57%, Sb 42%"}, {"frequency_cm-1": 299, "symmetry": "A2u (∥ c)", "relative_intensity": 50, "raman_active": false, "kinetic_energy": "O 57%, Sb 36%"}, {"frequency_cm-1": 339, "symmetry": "Eg", "relative_intensity": null, "raman_active": true, "kinetic_energy": "O 89%"}, {"frequency_cm-1": 356, "symmetry": "Eu (⊥ c)", "relative_intensity": 0, "raman_active": false, "kinetic_energy": "O 100%"}, {"frequency_cm-1": 374, "symmetry": "A2u (∥ c)", "relative_intensity": 5, "raman_active": false, "kinetic_energy": "O 99%"}, {"frequency_cm-1": 407, "symmetry": "A1g", "relative_intensity": null, "raman_active": true, "kinetic_energy": "O 89%"}, {"frequency_cm-1": 475, "symmetry": "Eu (⊥ c)", "relative_intensity": 4, "raman_active": false, "kinetic_energy": "O 99%", "motion": "stretches Sb–O"}, {"frequency_cm-1": 574, "symmetry": "Eg", "relative_intensity": null, "raman_active": true, "kinetic_energy": "O 92%", "motion": "stretches Sb–O"}, {"frequency_cm-1": 596, "symmetry": "A2u (∥ c)", "relative_intensity": 55, "raman_active": false, "kinetic_energy": "O 93%", "motion": "stretches Sb–O"}, {"frequency_cm-1": 619, "symmetry": "Eu (⊥ c)", "relative_intensity": 100, "raman_active": false, "kinetic_energy": "O 92%", "motion": "stretches Sb–O"}, {"frequency_cm-1": 709, "symmetry": "A2u (∥ c)", "relative_intensity": 0, "raman_active": false, "kinetic_energy": "O 99%", "motion": "stretches Sb–O"}, {"frequency_cm-1": 728, "symmetry": "A1g", "relative_intensity": null, "raman_active": true, "kinetic_energy": "O 95%", "motion": "stretches Sb–O"}]}, "ground_state": {"method": "r²SCAN+U", "program": "dft", "energy_above_hull_meV_per_atom": 0, "magnetic_order": "antiferromagnetic"}, "notes_on_the_results": {"notes": ["HSE06 gave no electronic permittivity. The response to a field didn't converge with the k-points of our usual mesh, and no finer one was run. So PBEsol stood in for HSE06, with a U of 3.32 eV on Co. In our tests PBEsol+U's value was 8 to 34% above HSE06's in seven magnets, and 81% in one with a narrow gap, so it doesn't compare well with another crystal's in HSE06.", "The second strongest line, at 266 cm⁻¹, is 92% as strong as the strongest, so a small error could make them change places.", "The Born charges, as means over directions and each element's atoms, are 2.76 for Ba, 2.65 for Co, 4.96 for Sb and −2.32 for O. A line's dipole needn't follow from the mean Born charges, since their principal values run from −3.93 to −1.69 for O."]}, "run_times": {"this_property": ["r²SCAN+U finite-difference Γ-point phonons with their ground state (30 atoms, 60 k-points, spin-polarised): 45 min on 16 vCPUs (Intel Xeon).", "r²SCAN+U single point with Berry-phase polarisation, 28 runs (30 atoms, 7×7×7 k-mesh, spin-polarised): 2.8 to 10 min each on 16 vCPUs (Intel Xeon), summing to 3.2 h.", "HSE06 single point (30 atoms, 24 k-points, spin-polarised): 23 min on 16 vCPUs (Intel Xeon).", "HSE06 DFPT permittivity and Born charges with their ground state (30 atoms, 24 k-points, spin-polarised): 2.4 h on 32 vCPUs (Intel Xeon).", "PBEsol+U single point, 2 runs (30 atoms, 24 k-points, spin-polarised): 18 to 43 s each on 4 vCPUs (Intel Xeon).", "PBEsol+U single point (30 atoms, 108 k-points, spin-polarised): 33 s on 16 vCPUs (Intel Xeon).", "PBEsol+U search for the lowest filling of the orbitals (30 atoms, 9 k-points, spin-polarised, light settings): 84 s on 4 vCPUs (Intel Xeon).", "PBEsol+U single point with band energies, 2 runs (30 atoms, 108 k-points, spin-polarised): 24 s (bands at 12 k-points) and 81 s (bands at 103 k-points) on 16 vCPUs (Intel Xeon).", "PBEsol+U DFPT permittivity and Born charges with their ground state (30 atoms, 108 k-points, further k-points of its own for the field's response, spin-polarised): 18 min on 16 vCPUs (Intel Xeon).", "Together these used 151 vCPU-hours."]}}